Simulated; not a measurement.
{"formula": "Ti6IrSn", "space_group": "Pm-3", "property": "electric field gradients and quadrupole couplings", "method": {"name": "r²SCAN", "program": "dft", "known_error": "In our tests on 74 crystals, none a known magnet or with a U, 83 quadrupole couplings lay typically 10% from the measured ones, but small ones can be far off, and in four salts with nearly degenerate d orbitals Fe's Mössbauer splittings were mostly 1.6 to 3 times too large."}, "notes": ["The gradients are for atoms at rest. Vzz is the tensor's principal value of largest size. A coupling is the size of eQVzz/h, for the isotope's tabulated quadrupole moment Q (Stone, IAEA, INDC(NDS)-0833, 2021).", "Spin–orbit coupling is left out, which can move the gradients at and beside Ir and Sn. In our tests it moved some heavy elements' by next to nothing, and Bi's in Bi₂Se₃ by over half.", "The gradients are those of the magnetic state, whose order, uneven filling of the orbitals or slight distortion can give a site a gradient or an asymmetry that the structure's symmetry forbids. Where it makes a site's atoms differ, the largest is given. An NQR line leaves out the hyperfine field of that order, which would split it."], "caution": "Some of these results are doubtful; see the notes after them.", "structure": {"cell": {"a": 5.106}, "sites": [["Ti", "6f", 0.2367, 0, 0.5], ["Ir", "1a", 0, 0, 0], ["Sn", "1b", 0.5, 0.5, 0.5]], "relaxed_in": "r²SCAN", "starting_structure": "a calculated one from the Open Quantum Materials Database"}, "values": {"sites": {"Ti": {"Vzz_1e21_V_per_m2": -4.31, "asymmetry": 0.38, "Vzz_axis": "along ⟨100⟩", "isotope": "49Ti", "quadrupole_coupling_size_MHz": 25.8, "highest_NQR_line_MHz": 5.44}, "Ir": {"Vzz_1e21_V_per_m2": null}, "Sn": {"Vzz_1e21_V_per_m2": 0.06, "asymmetry": 0.0}}}, "ground_state": {"method": "r²SCAN", "program": "dft", "energy_above_hull_meV_per_atom": 36, "magnetic_order": "antiferromagnetic", "kind_of_order_is_decided_in_this_method": false}, "notes_on_the_results": {"notes": ["In 10²¹ V/m², Vzz comes out as +0.03 (asymmetry 0.00) at Ir. That isn't given as a value, since this run lacks the harder PAW data that we use for that element.", "At Sn, a coarser mesh of k-points may change the gradient by up to a quarter, or by 0.04 × 10²¹ V/m² where it is small.", "The remaining notes are on the crystal's structure and ground state.", "The magnetic order is undecided, since the lowest states are too close to rank with confidence. DFT often gives a metal weak moments that the real one lacks, so this one's may not be real."]}, "run_times": {"this_property": ["r²SCAN single point with electric field gradients, 2 runs (16 atoms, spin-polarised): 38 s (7×7×7 k-mesh) and 53 s (9×9×9 k-mesh) on 16 vCPUs (AMD EPYC)."]}}